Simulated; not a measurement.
{"formula": "InSbBr4", "space_group": "C2/c", "property": "orbital make-up of the electronic states", "method": {"name": "r²SCAN+rVV10, with Löwdin's projections of the states", "program": "our DFT code", "known_error": "In our tests on 61 crystals, our DFT code and VASP agreed within 0.05 eV on a centre and 1 point on a share nine times in ten, but another choice of orbitals often changes a share by 10 to 60% of itself, and typically moves a centre by 0.1 eV, or by 0.3 for an early metal's d and 0.7 for a metal's p."}, "notes": ["Our DFT code projects the states on free atoms' orbitals, made orthogonal by Löwdin's method, and our own script averages over energy, so counts and shares are approximate.", "A shell's centre is the mean energy of the middle 80% of its filled states, over all its element's atoms, and its marks are the means around their 10% and 90% points. Its count includes its share of the bonds, so a formally empty shell has one too.", "Energies are from the valence-band top, and states are counted down to −17 eV. A shell may have gaps between its marks, so its centre is a mean and needn't be a level. Weight in a distant band can pull a mark far out, and the centre too.", "The shares of the highest filled and the lowest empty state are means over any states that are degenerate with them. Those within 0.3 eV can differ, since a flatter band nearby can outweigh that state.", "The rest of the states lies in shells that aren't named, such as most elements' outer s, or in no orbital, as between the atoms.", "These states are calculated without spin–orbit coupling, which would split Br 4p, In 5p and Sb 5p.", "The remaining notes are on the crystal's structure and ground state.", "The gap of a halide in r²SCAN+rVV10 is typically 25 to 35% too narrow, by our tests."], "caution": "The crystal's structure or ground state is in some doubt; see the notes after the results.", "values": {"filled_shells": {"In 5s": {"electrons_per_atom": 2.0, "centre_eV": -2.22, "lower_mark_eV": -4.6, "upper_mark_eV": -0.2}, "In 5p": {"electrons_per_atom": 0.8, "centre_eV": null, "lower_mark_eV": null, "upper_mark_eV": -1.8}, "Sb 5s": {"electrons_per_atom": 1.9, "centre_eV": -8.4, "lower_mark_eV": -12.8, "upper_mark_eV": -1.7}, "Sb 5p": {"electrons_per_atom": 2.3, "centre_eV": null, "lower_mark_eV": null, "upper_mark_eV": -2.2}, "Br 4p": {"electrons_per_atom": 5.3, "centre_eV": -2.49, "lower_mark_eV": -4.5, "upper_mark_eV": -1.2}}, "shares_within_0.3_eV_of_the_valence_band_top_percent": {"Br 4p": 52, "In 5s": 45, "In 5p": 1, "Sb 5s": 1, "Sb 5p": 1, "the rest": 1}, "shares_within_0.3_eV_of_the_conduction_band_bottom_percent": {"Sb 5p": 51, "Br 4p": 30, "In 5p": 9, "Sb 5s": 1, "the rest": 9}, "shares_of_the_highest_filled_state_percent": {"Br 4p": 55, "In 5s": 43, "In 5p": 1, "the rest": 1}, "shares_of_the_lowest_empty_state_percent": {"Sb 5p": 54, "Br 4p": 25, "In 5p": 13, "the rest": 8}}, "structure": {"cell": {"a": 9.386, "b": 14.546, "c": 6.68, "beta": 117.93}, "sites": [["In", "4e", 0, 0.1089, 0.25], ["Sb", "4e", 0, 0.4354, 0.25], ["Br", "8f", 0.2819, 0.4279, 0.2016], ["Br", "8f", 0.1115, 0.3185, 0.5725]], "relaxed_in": "r²SCAN+rVV10", "starting_structure": "a calculated one from the Alexandria database"}, "ground_state": {"method": "r²SCAN+rVV10", "program": "our DFT code", "energy_above_hull_meV_per_atom": 156, "magnetic_order": "none"}, "notes_on_the_results": {"notes": ["Part of In 5p lies far down, among the s bands, which pull its lower mark down to −15.0 eV, and can pull its centre too, which comes out at −4.92 eV, so neither is given as a value.", "Part of Sb 5p lies far down, among the s bands, which pull its lower mark down to −12.7 eV, and can pull its centre too, which comes out at −4.71 eV, so neither is given as a value.", "The remaining notes are on the crystal's structure and ground state.", "The crystal's relaxation moved far from the starting structure."]}, "run_times": {"this_property": ["Our DFT code, r²SCAN+rVV10 single point with density of states (12 atoms, 5×5×5 k-mesh, 10×10×10 k-mesh for the density of states): 1.8 min on 16 vCPUs (Intel Xeon)."]}}